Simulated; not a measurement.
{"formula": "KNO2", "space_group": "Cm", "property": "electronic permittivity and Born charges", "method": {"name": "HSE06 perturbation theory, with the ions held, on the structure from r²SCAN", "program": "dft", "known_error": "In our tests of HSE06 on 19 crystals without moments, the electronic permittivity was typically 2% from the measured one, and at worst 35% too low."}, "notes": ["The indices and the reflectance, at normal incidence, hold well below the gap and above the vibrations, and the polarisability is by Clausius and Mossotti's relation. A single permittivity is a mean over directions, and the single index and the reflectance follow from the mean electronic permittivity. The principal indices are listed lowest first, and the birefringence is their spread.", "Tensors have x along a and y in the plane of a and b, and a Born tensor is that of the atom at its site's listed position, with a row for each direction of the field.", "The structure's stability wasn't tested in HSE06.", "The remaining notes are on the crystal's structure and ground state.", "The gap in r²SCAN is typically 20 to 30% too narrow, by our tests."], "values": {"electronic_permittivity": 2.01, "refractive_index": 1.42, "principal_refractive_indices": [1.318, 1.386, 1.536], "birefringence": 0.218, "reflectance_below_the_gap": 0.03, "electronic_polarisability_Å3_per_formula_unit": 4.34, "electronic_permittivity_tensor": [[1.8, 0, 0.09], [0, 2.36, 0], [0.09, 0, 1.86]], "born_charges_e": [{"site": "K", "mean": 1.16, "tensor": [[1.1, 0, 0.02], [0, 1.22, 0], [0, 0, 1.16]]}, {"site": "N", "mean": 0.94, "tensor": [[-0.04, 0, 0.19], [0, 2.79, 0], [0.17, 0, 0.09]]}, {"site": "O", "mean": -1.05, "tensor": [[-0.53, -0.01, -0.1], [0.5, -2.01, 0.75], [-0.08, 0, -0.62]]}]}, "measured": ["Measured on KNO2 (R-3m): refractive index 1.4 (at 589 nm, along c).", "Measured on KNO2 (R-3m): refractive index 1.466 (at 589 nm, in the basal plane)."], "structure": {"cell": {"a": 6.912, "b": 5.713, "c": 4.098, "beta": 116.6}, "sites": [["K", "2a", 0, 0, 0], ["N", "2a", 0.479, 0, 0.4173], ["O", "4b", 0.0757, 0.3143, 0.566]], "relaxed_in": "r²SCAN", "starting_structure": "a calculated one from the Materials Project"}, "ground_state": {"method": "r²SCAN", "program": "dft", "energy_above_hull_meV_per_atom": 16, "magnetic_order": "none"}, "run_times": {"this_property": ["HSE06 single point (4 atoms, 36 k-points): 4 s on 16 vCPUs (AMD EPYC).", "HSE06 DFPT permittivity and Born charges with their ground state (4 atoms, 36 k-points, further k-points of its own for the field's response): 13 s on 16 vCPUs (AMD EPYC).", "Together these used 4.5 vCPU-minutes."]}}